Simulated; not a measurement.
{"series": "On β-ZrF₄(-111), one Zr atom takes 1 of an anionic ligand in exchange for the surface's halide", "what_changes": "the ligand", "about": "These values are gathered from the members' own records, and the series may have further members that aren't given here. A pair of members is compared in the methods that have both. The methods disagree on it if two put it in opposite orders, each by more than any stated margin, and it's otherwise too close to tell if one is within that margin. Signs are counted likewise. A percentage is null where the mean size is within the margin. Agreement between methods doesn't show that they're right.", "quantities": [{"quantity": "the energy to take up the last ligand from its acid, in eV", "methods_and_checks": ["A model of a step in thermal atomic layer etching. Materials and reagents are varied systematically, so this pair needn't be a known or workable etch. Each value is the energy of its equation's right side less the left, so a large positive one is a very unfavourable step. What isn't in square brackets is a gas. Each gas is the one written molecule, though some would condense or form dimers, as those of Al and Ga do strongly. Plane-wave PAW DFT, with no zero-point terms. Learned potentials proposed the structures, r²SCAN+rVV10 converged them, and any other method is a single point on those. RPBE has no dispersion term, so can put a state that dispersion binds, as it does a large adsorbed molecule, far too high. This sort missed our check against the temperatures at which chlorosilanes and TiCl₄ begin to etch fluoride powders, which tests only an order. Over 17 cases, the energy of an atom's whole removal from one flat face in r²SCAN+rVV10 put 28 of 38 like pairs (74%) in the measured order, where the mark was 75% and chance gives 50%. Those cases rest on seven slabs, and no other ligand or sort of surface was tested. With two or more ligands on the atom, one search alone can miss a far lower form. "], "members": [{"member": "Br", "note": "[surface] + HBr → [Zr with 1 Br] + HF.", "r²SCAN+rVV10": 0.27, "HSE06-D3(BJ)": 0.17, "rev-vdW-DF2": 0.3, "RPBE": 0.37, "ωB97M-V": 0.31}, {"member": "CH₃", "note": "[surface] + CH₄ → [Zr with 1 CH₃] + HF.", "r²SCAN+rVV10": 2.5, "HSE06-D3(BJ)": 2.38, "rev-vdW-DF2": 2.47, "RPBE": 2.54, "ωB97M-V": 2.45}, {"member": "Cl", "note": "[surface] + HCl → [Zr with 1 Cl] + HF.", "r²SCAN+rVV10": 0.27, "HSE06-D3(BJ)": 0.19, "rev-vdW-DF2": 0.29, "RPBE": 0.35, "ωB97M-V": 0.3}, {"member": "C₂H₅", "note": "[surface] + C₂H₆ → [Zr with 1 C₂H₅] + HF.", "r²SCAN+rVV10": 2.36, "HSE06-D3(BJ)": 2.27, "rev-vdW-DF2": 2.35, "RPBE": 2.63, "ωB97M-V": 2.35}, {"member": "H", "note": "[surface] + H₂ → [Zr with 1 H] + HF. With 1 H, 1 H lies under the surface, and no way there was calculated. So that state's energy isn't that of binding on top. With 1 H, the Zr atom has moved 3.0 Å from its site.", "r²SCAN+rVV10": 2.31, "HSE06-D3(BJ)": 2.07, "rev-vdW-DF2": 2.18, "RPBE": 2.05, "ωB97M-V": 2.35}, {"member": "HCOO", "note": "[surface] + HCOOH → [Zr with 1 HCOO] + HF.", "r²SCAN+rVV10": 0.0, "HSE06-D3(BJ)": 0.05, "rev-vdW-DF2": 0.13, "RPBE": 0.67, "ωB97M-V": -0.03}, {"member": "I", "note": "[surface] + HI → [Zr with 1 I] + HF.", "r²SCAN+rVV10": 0.4, "HSE06-D3(BJ)": 0.26, "rev-vdW-DF2": 0.44, "RPBE": 0.52, "ωB97M-V": 0.47}, {"member": "Me₂amd", "note": "[surface] + H(Me₂amd) → [Zr with 1 Me₂amd] + HF. Me₂amd is N,N'-dimethylacetamidinate.", "r²SCAN+rVV10": -0.19, "HSE06-D3(BJ)": -0.25, "rev-vdW-DF2": -0.09, "RPBE": 0.62, "ωB97M-V": -0.21}, {"member": "NMe₂", "note": "[surface] + HNMe₂ → [Zr with 1 NMe₂] + HF. NMe₂ is dimethylamide.", "r²SCAN+rVV10": 0.79, "HSE06-D3(BJ)": 0.73, "rev-vdW-DF2": 0.77, "RPBE": 1.08, "ωB97M-V": 0.81}, {"member": "OCH₃", "note": "[surface] + CH₃OH → [Zr with 1 OCH₃] + HF.", "r²SCAN+rVV10": 0.09, "HSE06-D3(BJ)": 0.05, "rev-vdW-DF2": 0.06, "RPBE": 0.2, "ωB97M-V": 0.08}, {"member": "acac", "note": "[surface] + Hacac → [Zr with 1 acac] + HF. acac is acetylacetonate.", "r²SCAN+rVV10": -0.4, "HSE06-D3(BJ)": -0.42, "rev-vdW-DF2": -0.25, "RPBE": 0.26, "ωB97M-V": -0.48}, {"member": "hfac", "note": "[surface] + Hhfac → [Zr with 1 hfac] + HF. hfac is hexafluoroacetylacetonate.", "r²SCAN+rVV10": -0.15, "HSE06-D3(BJ)": -0.17, "rev-vdW-DF2": 0.02, "RPBE": 0.65, "ωB97M-V": -0.18}], "agreement": {"margin": 0.03, "all methods but RPBE": {"on_each_member's_sign": {"agree": 10, "disagree": 0, "too_close_to_tell": 2}, "on_each_pair's_order": {"agree": 62, "disagree": 1, "too_close_to_tell": 3}}, "all methods": {"on_each_member's_sign": {"agree": 8, "disagree": 3, "too_close_to_tell": 1}, "on_each_pair's_order": {"agree": 48, "disagree": 14, "too_close_to_tell": 4}}, "HSE06-D3(BJ) against r²SCAN+rVV10": {"on_each_member's_sign": {"agree": 11, "disagree": 0, "too_close_to_tell": 1}, "on_each_pair's_order": {"agree": 64, "disagree": 0, "too_close_to_tell": 2}, "mean_difference": -0.0767, "mean_absolute_difference_as_percent_of_the_mean_size": 10.5, "mean_absolute_difference_in_changes_between_members_as_percent_of_their_mean_size": 7.0}, "rev-vdW-DF2 against r²SCAN+rVV10": {"on_each_member's_sign": {"agree": 10, "disagree": 0, "too_close_to_tell": 2}, "on_each_pair's_order": {"agree": 64, "disagree": 1, "too_close_to_tell": 1}, "mean_difference": 0.035, "mean_absolute_difference_as_percent_of_the_mean_size": 8.8, "mean_absolute_difference_in_changes_between_members_as_percent_of_their_mean_size": 8.8}, "ωB97M-V against r²SCAN+rVV10": {"on_each_member's_sign": {"agree": 11, "disagree": 0, "too_close_to_tell": 1}, "on_each_pair's_order": {"agree": 63, "disagree": 0, "too_close_to_tell": 3}, "mean_difference": -0.0025, "mean_absolute_difference_as_percent_of_the_mean_size": 4.4, "mean_absolute_difference_in_changes_between_members_as_percent_of_their_mean_size": 4.4}, "RPBE against r²SCAN+rVV10": {"on_each_member's_sign": {"agree": 8, "disagree": 3, "too_close_to_tell": 1}, "on_each_pair's_order": {"agree": 49, "disagree": 14, "too_close_to_tell": 3}, "mean_difference": 0.307, "mean_absolute_difference_as_percent_of_the_mean_size": 43.3, "mean_absolute_difference_in_changes_between_members_as_percent_of_their_mean_size": 34.1}}}, {"quantity": "the energy for the atom to leave with its ligands, in eV", "methods_and_checks": ["A model of a step in thermal atomic layer etching. Materials and reagents are varied systematically, so this pair needn't be a known or workable etch. Each value is the energy of its equation's right side less the left, so a large positive one is a very unfavourable step. What isn't in square brackets is a gas. Each gas is the one written molecule, though some would condense or form dimers, as those of Al and Ga do strongly. Plane-wave PAW DFT, with no zero-point terms. Learned potentials proposed the structures, r²SCAN+rVV10 converged them, and any other method is a single point on those. RPBE has no dispersion term, so can put a state that dispersion binds, as it does a large adsorbed molecule, far too high. This sort missed our check against the temperatures at which chlorosilanes and TiCl₄ begin to etch fluoride powders, which tests only an order. Over 17 cases, the energy of an atom's whole removal from one flat face in r²SCAN+rVV10 put 28 of 38 like pairs (74%) in the measured order, where the mark was 75% and chance gives 50%. Those cases rest on seven slabs, and no other ligand or sort of surface was tested. With two or more ligands on the atom, one search alone can miss a far lower form. "], "members": [{"member": "Br", "note": "[Zr with 1 Br] → [vacancy] + ZrF₃Br.", "r²SCAN+rVV10": 2.66, "HSE06-D3(BJ)": 2.37, "rev-vdW-DF2": 1.96, "RPBE": 0.38, "ωB97M-V": 2.65}, {"member": "CH₃", "note": "[Zr with 1 CH₃] → [vacancy] + ZrF₃(CH₃).", "r²SCAN+rVV10": 2.63, "HSE06-D3(BJ)": 2.3, "rev-vdW-DF2": 1.89, "RPBE": 0.31, "ωB97M-V": 2.63}, {"member": "Cl", "note": "[Zr with 1 Cl] → [vacancy] + ZrF₃Cl.", "r²SCAN+rVV10": 2.67, "HSE06-D3(BJ)": 2.37, "rev-vdW-DF2": 1.96, "RPBE": 0.4, "ωB97M-V": 2.66}, {"member": "C₂H₅", "note": "[Zr with 1 C₂H₅] → [vacancy] + ZrF₃(C₂H₅).", "r²SCAN+rVV10": 2.82, "HSE06-D3(BJ)": 2.47, "rev-vdW-DF2": 2.05, "RPBE": 0.31, "ωB97M-V": 2.8}, {"member": "H", "note": "[Zr with 1 H] → [vacancy] + ZrHF₃. With 1 H, 1 H lies under the surface, and no way there was calculated. So that state's energy isn't that of binding on top. With 1 H, the Zr atom has moved 3.0 Å from its site.", "r²SCAN+rVV10": 2.68, "HSE06-D3(BJ)": 2.4, "rev-vdW-DF2": 2.04, "ωB97M-V": 2.51}, {"member": "HCOO", "note": "[Zr with 1 HCOO] → [vacancy] + ZrF₃(HCOO).", "r²SCAN+rVV10": 2.96, "HSE06-D3(BJ)": 2.6, "rev-vdW-DF2": 2.18, "RPBE": 0.29, "ωB97M-V": 2.98}, {"member": "I", "note": "[Zr with 1 I] → [vacancy] + ZrF₃I.", "r²SCAN+rVV10": 2.65, "HSE06-D3(BJ)": 2.39, "rev-vdW-DF2": 1.95, "RPBE": 0.36, "ωB97M-V": 2.63}, {"member": "Me₂amd", "note": "[Zr with 1 Me₂amd] → [vacancy] + ZrF₃(Me₂amd).", "r²SCAN+rVV10": 3.23, "HSE06-D3(BJ)": 2.91, "rev-vdW-DF2": 2.46, "RPBE": 0.46, "ωB97M-V": 3.22}, {"member": "NMe₂", "note": "[Zr with 1 NMe₂] → [vacancy] + ZrF₃(NMe₂).", "r²SCAN+rVV10": 3.08, "HSE06-D3(BJ)": 2.75, "rev-vdW-DF2": 2.34, "RPBE": 0.65, "ωB97M-V": 3.07}, {"member": "OCH₃", "note": "[Zr with 1 OCH₃] → [vacancy] + ZrF₃(OCH₃).", "r²SCAN+rVV10": 3.03, "HSE06-D3(BJ)": 2.69, "rev-vdW-DF2": 2.3, "RPBE": 0.74, "ωB97M-V": 3.01}, {"member": "acac", "note": "[Zr with 1 acac] → [vacancy] + ZrF₃(acac).", "r²SCAN+rVV10": 2.92, "HSE06-D3(BJ)": 2.61, "rev-vdW-DF2": 2.16, "RPBE": 0.36, "ωB97M-V": 2.92}, {"member": "hfac", "note": "[Zr with 1 hfac] → [vacancy] + ZrF₃(hfac).", "r²SCAN+rVV10": 2.81, "HSE06-D3(BJ)": 2.51, "rev-vdW-DF2": 2.02, "RPBE": 0.11, "ωB97M-V": 2.8}]}, {"quantity": "the energy of the whole removal from this site, in eV", "methods_and_checks": ["A model of a step in thermal atomic layer etching. Materials and reagents are varied systematically, so this pair needn't be a known or workable etch. Each value is the energy of its equation's right side less the left, so a large positive one is a very unfavourable step. What isn't in square brackets is a gas. Each gas is the one written molecule, though some would condense or form dimers, as those of Al and Ga do strongly. Plane-wave PAW DFT, with no zero-point terms. Learned potentials proposed the structures, r²SCAN+rVV10 converged them, and any other method is a single point on those. RPBE has no dispersion term, so can put a state that dispersion binds, as it does a large adsorbed molecule, far too high. This sort missed our check against the temperatures at which chlorosilanes and TiCl₄ begin to etch fluoride powders, which tests only an order. Over 17 cases, the energy of an atom's whole removal from one flat face in r²SCAN+rVV10 put 28 of 38 like pairs (74%) in the measured order, where the mark was 75% and chance gives 50%. Those cases rest on seven slabs, and no other ligand or sort of surface was tested. With two or more ligands on the atom, one search alone can miss a far lower form. "], "members": [{"member": "Br", "note": "[surface] + HBr → [vacancy] + ZrF₃Br + HF.", "r²SCAN+rVV10": 2.92, "HSE06-D3(BJ)": 2.54, "rev-vdW-DF2": 2.25, "RPBE": 0.75, "ωB97M-V": 2.95}, {"member": "CH₃", "note": "[surface] + CH₄ → [vacancy] + ZrF₃(CH₃) + HF.", "r²SCAN+rVV10": 5.13, "HSE06-D3(BJ)": 4.68, "rev-vdW-DF2": 4.35, "RPBE": 2.84, "ωB97M-V": 5.07}, {"member": "Cl", "note": "[surface] + HCl → [vacancy] + ZrF₃Cl + HF.", "r²SCAN+rVV10": 2.94, "HSE06-D3(BJ)": 2.56, "rev-vdW-DF2": 2.25, "RPBE": 0.76, "ωB97M-V": 2.96}, {"member": "C₂H₅", "note": "[surface] + C₂H₆ → [vacancy] + ZrF₃(C₂H₅) + HF.", "r²SCAN+rVV10": 5.18, "HSE06-D3(BJ)": 4.74, "rev-vdW-DF2": 4.4, "RPBE": 2.95, "ωB97M-V": 5.15}, {"member": "H", "note": "[surface] + H₂ → [vacancy] + ZrHF₃ + HF.", "r²SCAN+rVV10": 5.0, "HSE06-D3(BJ)": 4.48, "rev-vdW-DF2": 4.23, "RPBE": 2.63, "ωB97M-V": 4.86}, {"member": "HCOO", "note": "[surface] + HCOOH → [vacancy] + ZrF₃(HCOO) + HF.", "r²SCAN+rVV10": 2.96, "HSE06-D3(BJ)": 2.65, "rev-vdW-DF2": 2.31, "RPBE": 0.96, "ωB97M-V": 2.95}, {"member": "I", "note": "[surface] + HI → [vacancy] + ZrF₃I + HF.", "r²SCAN+rVV10": 3.05, "HSE06-D3(BJ)": 2.65, "rev-vdW-DF2": 2.39, "RPBE": 0.88, "ωB97M-V": 3.09}, {"member": "Me₂amd", "note": "[surface] + H(Me₂amd) → [vacancy] + ZrF₃(Me₂amd) + HF.", "r²SCAN+rVV10": 3.04, "HSE06-D3(BJ)": 2.65, "rev-vdW-DF2": 2.36, "RPBE": 1.08, "ωB97M-V": 3.01}, {"member": "NMe₂", "note": "[surface] + HNMe₂ → [vacancy] + ZrF₃(NMe₂) + HF.", "r²SCAN+rVV10": 3.87, "HSE06-D3(BJ)": 3.48, "rev-vdW-DF2": 3.11, "RPBE": 1.72, "ωB97M-V": 3.89}, {"member": "OCH₃", "note": "[surface] + CH₃OH → [vacancy] + ZrF₃(OCH₃) + HF.", "r²SCAN+rVV10": 3.12, "HSE06-D3(BJ)": 2.74, "rev-vdW-DF2": 2.37, "RPBE": 0.94, "ωB97M-V": 3.09}, {"member": "acac", "note": "[surface] + Hacac → [vacancy] + ZrF₃(acac) + HF.", "r²SCAN+rVV10": 2.52, "HSE06-D3(BJ)": 2.19, "rev-vdW-DF2": 1.9, "RPBE": 0.63, "ωB97M-V": 2.44}, {"member": "hfac", "note": "[surface] + Hhfac → [vacancy] + ZrF₃(hfac) + HF.", "r²SCAN+rVV10": 2.66, "HSE06-D3(BJ)": 2.35, "rev-vdW-DF2": 2.05, "RPBE": 0.76, "ωB97M-V": 2.62}], "agreement": {"margin": 0.03, "all methods but RPBE": {"on_each_member's_sign": {"agree": 12, "disagree": 0}, "on_each_pair's_order": {"agree": 58, "disagree": 0, "too_close_to_tell": 8}}, "all methods": {"on_each_member's_sign": {"agree": 12, "disagree": 0}, "on_each_pair's_order": {"agree": 55, "disagree": 3, "too_close_to_tell": 8}}, "HSE06-D3(BJ) against r²SCAN+rVV10": {"on_each_member's_sign": {"agree": 12, "disagree": 0}, "on_each_pair's_order": {"agree": 61, "disagree": 0, "too_close_to_tell": 5}, "mean_difference": -0.39, "mean_absolute_difference_as_percent_of_the_mean_size": 11.0, "mean_absolute_difference_in_changes_between_members_as_percent_of_their_mean_size": 6.3}, "rev-vdW-DF2 against r²SCAN+rVV10": {"on_each_member's_sign": {"agree": 12, "disagree": 0}, "on_each_pair's_order": {"agree": 61, "disagree": 0, "too_close_to_tell": 5}, "mean_difference": -0.702, "mean_absolute_difference_as_percent_of_the_mean_size": 19.9, "mean_absolute_difference_in_changes_between_members_as_percent_of_their_mean_size": 6.9}, "ωB97M-V against r²SCAN+rVV10": {"on_each_member's_sign": {"agree": 12, "disagree": 0}, "on_each_pair's_order": {"agree": 61, "disagree": 0, "too_close_to_tell": 5}, "mean_difference": -0.0258, "mean_absolute_difference_as_percent_of_the_mean_size": 1.3, "mean_absolute_difference_in_changes_between_members_as_percent_of_their_mean_size": 5.5}, "RPBE against r²SCAN+rVV10": {"on_each_member's_sign": {"agree": 12, "disagree": 0}, "on_each_pair's_order": {"agree": 58, "disagree": 2, "too_close_to_tell": 6}, "mean_difference": -2.12, "mean_absolute_difference_as_percent_of_the_mean_size": 60.1, "mean_absolute_difference_in_changes_between_members_as_percent_of_their_mean_size": 16.4}}}, {"quantity": "the energy of the whole removal from the bulk crystal, in eV", "methods_and_checks": ["A model of a step in thermal atomic layer etching. Materials and reagents are varied systematically, so this pair needn't be a known or workable etch. Each value is the energy of its equation's right side less the left, so a large positive one is a very unfavourable step. What isn't in square brackets is a gas. Each gas is the one written molecule, though some would condense or form dimers, as those of Al and Ga do strongly. Plane-wave PAW DFT, with no zero-point terms. Learned potentials proposed the structures, r²SCAN+rVV10 converged them, and any other method is a single point on those. RPBE has no dispersion term, so can put a state that dispersion binds, as it does a large adsorbed molecule, far too high. This sort missed our check against the temperatures at which chlorosilanes and TiCl₄ begin to etch fluoride powders, which tests only an order. Over 17 cases, the energy of an atom's whole removal from one flat face in r²SCAN+rVV10 put 28 of 38 like pairs (74%) in the measured order, where the mark was 75% and chance gives 50%. Those cases rest on seven slabs, and no other ligand or sort of surface was tested. With two or more ligands on the atom, one search alone can miss a far lower form. "], "members": [{"member": "Br", "note": "[Zr's share of the crystal] + HBr → ZrF₃Br + HF.", "r²SCAN+rVV10": 2.77, "HSE06-D3(BJ)": 2.41, "rev-vdW-DF2": 2.12, "RPBE": 0.61, "ωB97M-V": 2.83}, {"member": "CH₃", "note": "[Zr's share of the crystal] + CH₄ → ZrF₃(CH₃) + HF.", "r²SCAN+rVV10": 4.98, "HSE06-D3(BJ)": 4.55, "rev-vdW-DF2": 4.22, "RPBE": 2.7, "ωB97M-V": 4.95}, {"member": "Cl", "note": "[Zr's share of the crystal] + HCl → ZrF₃Cl + HF.", "r²SCAN+rVV10": 2.79, "HSE06-D3(BJ)": 2.43, "rev-vdW-DF2": 2.12, "RPBE": 0.61, "ωB97M-V": 2.84}, {"member": "C₂H₅", "note": "[Zr's share of the crystal] + C₂H₆ → ZrF₃(C₂H₅) + HF.", "r²SCAN+rVV10": 5.03, "HSE06-D3(BJ)": 4.61, "rev-vdW-DF2": 4.27, "RPBE": 2.8, "ωB97M-V": 5.03}, {"member": "H", "note": "[Zr's share of the crystal] + H₂ → ZrHF₃ + HF.", "r²SCAN+rVV10": 4.84, "HSE06-D3(BJ)": 4.35, "rev-vdW-DF2": 4.09, "RPBE": 2.48, "ωB97M-V": 4.73}, {"member": "HCOO", "note": "[Zr's share of the crystal] + HCOOH → ZrF₃(HCOO) + HF.", "r²SCAN+rVV10": 2.8, "HSE06-D3(BJ)": 2.52, "rev-vdW-DF2": 2.18, "RPBE": 0.81, "ωB97M-V": 2.83}, {"member": "I", "note": "[Zr's share of the crystal] + HI → ZrF₃I + HF.", "r²SCAN+rVV10": 2.89, "HSE06-D3(BJ)": 2.52, "rev-vdW-DF2": 2.26, "RPBE": 0.73, "ωB97M-V": 2.97}, {"member": "Me₂amd", "note": "[Zr's share of the crystal] + H(Me₂amd) → ZrF₃(Me₂amd) + HF.", "r²SCAN+rVV10": 2.89, "HSE06-D3(BJ)": 2.52, "rev-vdW-DF2": 2.23, "RPBE": 0.94, "ωB97M-V": 2.89}, {"member": "NMe₂", "note": "[Zr's share of the crystal] + HNMe₂ → ZrF₃(NMe₂) + HF.", "r²SCAN+rVV10": 3.72, "HSE06-D3(BJ)": 3.35, "rev-vdW-DF2": 2.97, "RPBE": 1.57, "ωB97M-V": 3.77}, {"member": "OCH₃", "note": "[Zr's share of the crystal] + CH₃OH → ZrF₃(OCH₃) + HF.", "r²SCAN+rVV10": 2.97, "HSE06-D3(BJ)": 2.61, "rev-vdW-DF2": 2.23, "RPBE": 0.79, "ωB97M-V": 2.97}, {"member": "acac", "note": "[Zr's share of the crystal] + Hacac → ZrF₃(acac) + HF.", "r²SCAN+rVV10": 2.36, "HSE06-D3(BJ)": 2.06, "rev-vdW-DF2": 1.77, "RPBE": 0.48, "ωB97M-V": 2.32}, {"member": "hfac", "note": "[Zr's share of the crystal] + Hhfac → ZrF₃(hfac) + HF.", "r²SCAN+rVV10": 2.51, "HSE06-D3(BJ)": 2.22, "rev-vdW-DF2": 1.91, "RPBE": 0.61, "ωB97M-V": 2.5}], "agreement": {"margin": 0.03, "all methods but RPBE": {"on_each_member's_sign": {"agree": 12, "disagree": 0}, "on_each_pair's_order": {"agree": 58, "disagree": 0, "too_close_to_tell": 8}}, "all methods": {"on_each_member's_sign": {"agree": 12, "disagree": 0}, "on_each_pair's_order": {"agree": 55, "disagree": 3, "too_close_to_tell": 8}}, "HSE06-D3(BJ) against r²SCAN+rVV10": {"on_each_member's_sign": {"agree": 12, "disagree": 0}, "on_each_pair's_order": {"agree": 60, "disagree": 0, "too_close_to_tell": 6}, "mean_difference": -0.367, "mean_absolute_difference_as_percent_of_the_mean_size": 10.9, "mean_absolute_difference_in_changes_between_members_as_percent_of_their_mean_size": 6.3}, "rev-vdW-DF2 against r²SCAN+rVV10": {"on_each_member's_sign": {"agree": 12, "disagree": 0}, "on_each_pair's_order": {"agree": 60, "disagree": 0, "too_close_to_tell": 6}, "mean_difference": -0.682, "mean_absolute_difference_as_percent_of_the_mean_size": 20.2, "mean_absolute_difference_in_changes_between_members_as_percent_of_their_mean_size": 7.2}, "ωB97M-V against r²SCAN+rVV10": {"on_each_member's_sign": {"agree": 12, "disagree": 0}, "on_each_pair's_order": {"agree": 61, "disagree": 0, "too_close_to_tell": 5}, "mean_difference": 0.00667, "mean_absolute_difference_as_percent_of_the_mean_size": 1.1, "mean_absolute_difference_in_changes_between_members_as_percent_of_their_mean_size": 5.5}, "RPBE against r²SCAN+rVV10": {"on_each_member's_sign": {"agree": 12, "disagree": 0}, "on_each_pair's_order": {"agree": 57, "disagree": 2, "too_close_to_tell": 7}, "mean_difference": -2.12, "mean_absolute_difference_as_percent_of_the_mean_size": 62.7, "mean_absolute_difference_in_changes_between_members_as_percent_of_their_mean_size": 16.4}}}]}